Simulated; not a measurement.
{"formula": "Mg2Si", "space_group": "Pnma", "property": "vacancy", "of": {"defect": "Mg vacancy", "site": ["Mg", "4c", 0.0318, 0.25, 0.166], "charge": 0}, "method": {"name": "r²SCAN supercell, relaxed in a fixed cell", "program": "dft", "known_error": "In 25 pure metals the vacancy's energy was 0.3 eV from the measured one on average and up to 1.1 eV off; no alloy or metallic compound was checked, and of magnetic compounds only two oxides, whose O vacancies were 0.3 and 0.9 eV too high."}, "notes": ["It is in a supercell of 48 atoms that repeats every 10.6 Å.", "Its cell was run without spin, so no moment was looked for.", "An element's sites are numbered in the order in which the structure lists them."], "caution": "Some of these results are doubtful; see the notes after them.", "structure": {"cell": {"a": 6.993, "b": 4.197, "c": 7.99}, "sites": [["Mg", "4c", 0.0318, 0.25, 0.166], ["Mg", "4c", 0.1402, 0.25, 0.5613], ["Si", "4c", 0.253, 0.25, 0.876]], "relaxed_in": "r²SCAN", "starting_structure": "a calculated one from the Open Quantum Materials Database"}, "values": {"formation_energy_with_its_atom_put_in_its_element_eV": 1.36, "the_same_with_no_atom_moved_eV": 1.71, "element_as": "hcp Mg (space group P6_3/mmc)", "change_of_net_moment_muB": null}, "ground_state": {"method": "r²SCAN", "program": "dft", "energy_above_hull_meV_per_atom": 89, "magnetic_order": "none"}, "notes_on_the_results": {"notes": ["Of the sites that DFT relaxed, the cheapest is Mg1.", "Relaxing moves the nearest atoms: 5 Si by 0.15 Å outwards on average; 6 Mg by 0.03 to 0.16 Å inwards.", "A learned potential (PET-OMat) gave DFT its first guesses, and found no other low minimum by pushing the atoms around this vacancy. Also relaxed: Mg2, 0.17 eV higher (its largest move is Mg's 0.26 Å). That comparison is only on the relaxation's coarser k-points.", "The crystal lies above a mixture that has elemental Mg, so Mg's chemical potential in it may be above the element's, which would raise the energy by as much.", "The remaining notes are on the crystal's structure and ground state.", "The crystal lies 89 meV per atom above another structure of this formula, a measured one (COD 1537740) in space group Fm-3m."]}, "run_times": {"this_property": ["The learned potential PET-OMat, relaxations of a supercell with a vacancy (47 atoms, 2 defect positions): 25 s on 16 vCPUs (Intel Xeon).", "r²SCAN relaxation in a fixed cell, 3 runs (16 k-points, 4 steps): from 27 s (48 atoms) to 31 s (47 atoms) on 16 vCPUs (AMD EPYC), summing to 86 s.", "r²SCAN single point, 4 runs: from 12 s (12 atoms, 768 k-points) to 1.9 min (47 atoms, 192 k-points) on 16 vCPUs (AMD EPYC), summing to 2.8 min.", "r²SCAN single point (12 atoms, 64 k-points): 10 s on 4 vCPUs (AMD EPYC).", "Together these used 74 vCPU-minutes.", "Its runs, timed or not, include those on the perfect crystal, but not any shared ones behind its element's energy."]}}